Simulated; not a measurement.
{"formula": "Pd3Sn2As", "space_group": "Cmc2_1", "property": "Mössbauer parameters", "of": {"nucleus": "119Sn"}, "method": {"name": "r²SCAN", "program": "dft", "known_error": "In our tests its isomer shifts missed 27 measured ones by 0.12 mm/s on average, and its splittings were typically a quarter off, and too large for tin(II)."}, "notes": ["The parameters are for atoms at rest. Velocities are for the γ ray of 23.87 keV. The splitting has the sign of eQVzz, for the excited level's tabulated quadrupole moment Q of −132 mb (Stone, IAEA, INDC(NDS)-0833, 2021).", "The isomer shift is against CaSnO₃ or SnO₂, from the density at the nucleus by a straight line that is fitted to the measured shifts of 27 sites. How well it ranks similar crystals hasn't been tested.", "Spin–orbit coupling is left out, which can move the gradients at and beside Sn. In our tests it moved some heavy elements' by next to nothing, and Bi's in Bi₂Se₃ by over half.", "Where the asymmetry is near 1, the signs and Vzz's axis say little."], "values": {"sites": {"Sn": {"isomer_shift_mm_per_s": 2.16, "quadrupole_splitting_mm_per_s": 1.59, "Vzz_1e21_V_per_m2": -16.8, "asymmetry": 0.96, "Vzz_axis": "at 13° to its shortest bond (to Pd)"}}}, "structure": {"cell": {"a": 11.662, "b": 6.879, "c": 5.668}, "sites": [["Pd", "4a", 0, 0.0467, 0], ["Pd", "8b", 0.1349, 0.4597, 0.0095], ["Sn", "8b", 0.1761, 0.1655, 0.7159], ["As", "4a", 0, 0.3005, 0.3102]], "relaxed_in": "r²SCAN", "starting_structure": "a calculated one, made by putting other elements into a structure from the Materials Project or the Crystallography Open Database and relaxing it with the learned potential PET-OMat"}, "ground_state": {"method": "r²SCAN", "program": "dft", "energy_above_hull_meV_per_atom": 27, "magnetic_order": "none"}, "notes_on_the_results": {"notes": ["By Löwdin's projections, Sn's valence shell holds 1.53 s and 2.48 p electrons, of which the p orbital along the axis of Vzz holds 0.93 electrons, and the two across it 0.77 each on average. These counts move charge from anions to cations, so they compare only between sites with like neighbours, and to about 0.03 electron. In our tests an imbalance of under 0.2 electron followed the gradient poorly. In a few test crystals an s electron was worth about +3.6 mm/s of shift, and a p electron −0.4."]}, "run_times": {"this_property": ["r²SCAN single point with electric field gradients (12 atoms, 864 k-points): 34 s on 16 vCPUs (AMD EPYC).", "r²SCAN single point with electric field gradients (12 atoms, 360 k-points): 53 s on 4 vCPUs (AMD EPYC).", "r²SCAN single point (12 atoms, 360 k-points): 74 s on 4 vCPUs (AMD EPYC).", "Together these used 18 vCPU-minutes."]}}